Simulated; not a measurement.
{"formula": "C13H11NOS", "space_group": "P2_1", "property": "effective masses", "method": {"name": "r²SCAN+rVV10 without spin–orbit coupling or phonons, as the bare bands' conductivity masses, averaged over each edge's carriers at 300 K", "program": "The DFT code and BoltzTraP2 26.3.1"}, "notes": ["A carrier's mass is the harmonic mean over directions.", "The distance to the next band is the least at one k-point, among the states within 0.1 eV of the edge.", "Values are capped at 50 mₑ. A heavier mass is only rough, and the interpolation's noise can make it far too light.", "Coordinates of k are in the reciprocal axes of the conventional cell.", "The remaining notes are on the crystal's structure and ground state.", "In a crystal of molecules, the gap in r²SCAN+rVV10 was typically 35 to 45% narrower than by G₀W₀ in our tests."], "structure": {"cell": {"a": 5.668, "b": 8.423, "c": 10.851, "beta": 96.18}, "sites": [["C", "2a", 0.0076, 0, 0.163], ["C", "2a", 0.0555, 0.7734, 0.7031], ["C", "2a", 0.0941, 0.8687, 0.0861], ["C", "2a", 0.1305, 0.2689, 0.2224], ["C", "2a", 0.1484, 0.7095, 0.153], ["C", "2a", 0.1776, 0.5072, 0.7644], ["C", "2a", 0.1576, 0.1307, 0.1563], ["C", "2a", 0.2082, 0.6452, 0.6966], ["C", "2a", 0.3123, 0.9428, 0.0372], ["C", "2a", 0.3275, 0.1655, 0.602], ["C", "2a", 0.3322, 0.718, 0.2628], ["C", "2a", 0.4263, 0.2845, 0.5389], ["C", "2a", 0.4655, 0.1274, 0.7153], ["H", "2a", 0.0339, 0.345, 0.9949], ["H", "2a", -0.0197, 0.6634, 0.1798], ["H", "2a", 0.0799, 0.8786, 0.6484], ["H", "2a", 0.1595, 0.1111, 0.5688], ["H", "2a", 0.2105, 0.625, 0.0869], ["H", "2a", 0.2508, 0.3681, 0.2173], ["H", "2a", 0.295, 0.4067, 0.7586], ["H", "2a", 0.3512, 0.6515, 0.638], ["H", "2a", 0.3587, 0.3389, 0.4522], ["H", "2a", 0.4188, 0.0376, 0.7801], ["H", "2a", 0.457, 0.1746, 0.0578], ["O", "2a", 0.4486, 0.8785, 0.9718], ["N", "2a", 0.33, 0.0951, 0.078], ["S", "2a", 0.3135, 0.85, 0.3836]], "relaxed_in": "r²SCAN+rVV10", "starting_structure": "a measured one from the Crystallography Open Database"}, "values": {"electron_mass_mₑ": 4.1, "electron_masses_by_direction_mₑ": {"along b": 2.2, "along a": 3.9, "normal to the ab plane": 28}, "electron_density_of_states_mass_mₑ": 4.5, "effective_density_of_conduction_states_at_300_K_per_cm3": 2.4e+20, "conduction_bottom_at": "zone-boundary point k = (0.5, 0, −0.5)", "distance_to_the_next_conduction_band_eV": 0.14, "hole_mass_mₑ": 9.9, "hole_masses_by_direction_mₑ": {"along b": 4.1, "at 4° from a": 23, "at 4° from the normal to the ab plane": "over 50"}, "hole_density_of_states_mass_mₑ": 11, "effective_density_of_valence_states_at_300_K_per_cm3": 9.1e+20, "valence_top_at": "near k = (0.28, 0, 0)", "distance_to_the_next_valence_band_eV": 0.0}, "ground_state": {"method": "r²SCAN+rVV10", "program": "dft", "energy_above_hull_meV_per_atom": 172, "magnetic_order": "none"}, "notes_on_the_results": {"notes": ["Holes, whose edge lies at a point near k = (0.28, 0, 0): 4.11 mₑ along b, 22.6 at 4° from a and 67 at 4° from the normal to the ab plane, with a harmonic mean of 9.91. Their density-of-states mass, with all bands and valleys, is 11.0 mₑ. At the edge's own wavevector, the next band lies 0.26 eV lower. Among the states within 0.1 eV of the edge, that vertical distance falls to zero."], "on_the_method": {"known_error": "We have no test on crystals of molecules or on bands as narrow as its electrons' and holes', whose masses depend strongly on the functional, and whose real carriers often hop as small polarons."}}, "run_times": {"this_property": ["r²SCAN+rVV10 single point with band energies, 6 runs (54 atoms, 24 k-points): from 15 s (bands at 1 k-point) to 47 s (bands at 320 k-points) on 16 vCPUs, summing to 3.0 min.", "BoltzTraP2, band interpolation and Boltzmann transport (54 atoms, 8 bands, 404 irreducible k-points): 3 s on 4 vCPUs (Intel Xeon).", "Together these used 49 vCPU-minutes."]}}